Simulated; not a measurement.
{"formula": "Cs3Tl2Te4", "space_group": "C2/c", "property": "plasma frequency and Fermi velocity", "method": {"name": "r²SCAN+rVV10", "program": "The DFT code and BoltzTraP2 26.3.1", "known_error": "In our tests on 28 metals, its plasma frequencies missed the measured ones by 13% in the median and were mostly too high, most of all in the magnets Fe and FeSn, at 1.7 and 2.6 times the measured."}, "notes": ["BoltzTraP2 interpolated the bands from 553 irreducible k-points. The sums over the Fermi surface are at 300 K, without spin–orbit coupling. The plasma frequency is Drude's, unscreened. All electrons are taken to have one mean free path λ, which isn't calculated. Correlations that make electrons heavier are left out."], "caution": "Some of these results are doubtful; see the notes after them.", "values": {"plasma_frequency_eV": 1.37, "rms_fermi_velocity_1e5_m_per_s": 3.24, "resistivity_times_mean_free_path_1e-16_ohm_m2": 87.0, "lowest_plasma_frequency_eV": 0.15, "highest_plasma_frequency_eV": 2.32, "resistivity_times_mean_free_path_along_best_axis_1e-16_ohm_m2": 30.4, "resistivity_times_mean_free_path_along_worst_axis_1e-16_ohm_m2": null}, "structure": {"cell": {"a": 14.983, "b": 12.449, "c": 9.291, "beta": 99.89}, "sites": [["Cs", "4e", 0, 0.1236, 0.25], ["Cs", "8f", 0.1454, 0.3779, 0.6209], ["Tl", "8f", 0.1929, 0.1189, 0.9286], ["Te", "8f", 0.1116, 0.3184, 0.0124], ["Te", "8f", 0.1656, 0.0646, 0.6106]], "relaxed_in": "r²SCAN+rVV10", "starting_structure": "a calculated one from the Alexandria database"}, "ground_state": {"method": "r²SCAN+rVV10", "program": "dft", "energy_above_hull_meV_per_atom": 62, "magnetic_order": "none"}, "notes_on_the_results": {"notes": ["The plasma frequency is 2.32 eV along c, 0.46 along b and 0.15 normal to the bc plane, with a root mean square of 1.37. On their own k-mesh, these sums have 0.32 states per eV and atom at the Fermi level.", "The resistivity times λ is 30.4 × 10⁻¹⁶ Ω m² along c, 721 along b and 5700 normal to the bc plane, with a harmonic mean of 87.0. A product of over 999 isn't given as a value, since it is only rough, and the k-mesh's noise can make it far too low.", "A plasma frequency under 0.2 eV may be mostly the k-mesh's noise.", "Its free electrons move almost only along one direction. Such a metal often opens a gap by a Peierls distortion, which needs a larger cell or less symmetry than the relaxation allows."]}, "run_times": {"this_property": ["r²SCAN+rVV10 single point with band energies, 7 runs (18 atoms, 60 k-points): from 29 s (bands at 33 k-points) to 3.4 min (bands at 553 k-points) on 16 vCPUs (Intel Xeon), summing to 14 min.", "BoltzTraP2, band interpolation and Boltzmann transport, 4 runs (18 atoms, 3 bands): from 2 s (33 irreducible k-points) to 2 s (553 irreducible k-points) on 4 vCPUs (AMD EPYC), summing to 8 s.", "Together these used 3.7 vCPU-hours."]}}